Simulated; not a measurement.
{"formula": "HoYSe2Br2", "space_group": "Pmm2", "property": "effective masses", "method": {"name": "r²SCAN+rVV10 without spin–orbit coupling or phonons, as the bare bands' conductivity masses, averaged over each edge's carriers at 300 K", "program": "Our DFT code and BoltzTraP2 26.3.1", "known_error": "We have no test with 4f electrons in the core, and in our tests against HSE06 with spin–orbit coupling, r²SCAN's mean masses were 8% off for the electrons of 12 semiconductors and 13% off for the holes of nine, which were mostly too light."}, "notes": ["The layers lie in the ab plane.", "A carrier's mass is the harmonic mean over directions.", "The distance to the next band is the least at one k-point, among the states within 0.1 eV of the edge.", "Real 4f levels, which are left out, can lie within the gap, and then take the place of a band edge.", "Values are capped at 50 mₑ. A heavier mass is only rough, and the interpolation's noise can make it far too light.", "The remaining notes are on the crystal's structure and ground state.", "Ho is calculated as trivalent, with its 4f electrons held in the core, so their moment and levels are left out. Its PAW file is pslibrary's, regenerated with an added f projector that was set by agreement with VASP.", "The gap in r²SCAN+rVV10 is usually too narrow, but the 4f levels that are left out, above all Pr's and Tb's, can really lie inside a wide gap, and make the real one narrower still."], "values": {"electron_mass_mₑ": 1.0, "electron_masses_by_direction_mₑ": {"along a": 0.76, "along c": 1.1, "along b": 1.4}, "electron_mass_within_layers_mₑ": 0.98, "electron_density_of_states_mass_mₑ": 1.6, "effective_density_of_conduction_states_at_300_K_per_cm3": 4.9e+19, "conduction_bottom_at": "Γ", "distance_to_the_next_conduction_band_eV": 0.04, "hole_mass_mₑ": 0.79, "hole_masses_by_direction_mₑ": {"along a": 0.43, "along b": 0.69, "along c": "over 50"}, "hole_mass_within_layers_mₑ": 0.53, "hole_density_of_states_mass_mₑ": 1.8, "effective_density_of_valence_states_at_300_K_per_cm3": 6e+19, "valence_top_at": "Γ", "distance_to_the_next_valence_band_eV": 0.02}, "structure": {"cell": {"a": 4.089, "b": 5.609, "c": 7.934}, "sites": [["Ho", "1a", 0, 0, 0], ["Y", "1d", 0.5, 0.5, 0.2893], ["Se", "1b", 0, 0.5, 0.0371], ["Se", "1c", 0.5, 0, 0.2489], ["Br", "1b", 0, 0.5, 0.5313], ["Br", "1c", 0.5, 0, 0.7606]], "relaxed_in": "r²SCAN+rVV10", "starting_structure": "a calculated one from the Open Quantum Materials Database"}, "ground_state": {"method": "r²SCAN+rVV10", "program": "our DFT code", "energy_above_hull_meV_per_atom": 0, "magnetic_order_without_4f_moments": "none"}, "notes_on_the_results": {"notes": ["Holes, whose edge lies at Γ: 0.43 mₑ along a, 0.69 along b and 180 along c, with a harmonic mean of 0.79. Within the layers the mass runs from 0.43 mₑ along a to 0.69 along b, with a harmonic mean of 0.53. Their density-of-states mass, with all bands and valleys, is 1.79 mₑ. At the edge's own wavevector, the next band lies 0.08 eV lower. Among the states within 0.1 eV of the edge, that vertical distance falls to about 0.02 eV."]}, "run_times": {"this_property": ["Our DFT code, r²SCAN+rVV10 single point with band energies, 2 runs (6 atoms, 48 k-points): 15 s (bands at 1 k-point) and 18 s (bands at 60 k-points) on 4 vCPUs (Intel Xeon).", "Our DFT code, r²SCAN+rVV10 single point with band energies, 5 runs (6 atoms, 48 k-points): from 10 s (bands at 258 k-points) to 20 s (bands at 261 k-points) on 16 vCPUs (Intel Xeon), summing to 67 s.", "BoltzTraP2, band interpolation and Boltzmann transport (6 atoms, 5 bands, 799 irreducible k-points): 32 s on 4 vCPUs (AMD EPYC).", "Together these used 22 vCPU-minutes."]}}